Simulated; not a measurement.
{"property": "core-level binding energies and their shifts (XPS)", "surface": "bare NiSi(010), in the setting Pnma, whose b is the shortest axis", "species": "MeSH (methanethiol), adsorbed whole. Its S is bonded to 1 Ni of the surface.", "structure_from": "r²SCAN+rVV10 in our DFT code relaxed it, after a search with a learned potential. It's the lowest structure found in which the adsorbate stays whole, but the search also met a lower product of a reaction. In that functional it lies at -1.11 eV from the clean slab and the free adsorbate.", "series": ["Core levels after adsorption of H2S and the thiols, RSH, on bare NiSi(010), in the setting Pnma, whose b is the shortest axis, changing the group R", "Core levels after adsorption of MeSH on bare silicides and aluminides, changing the compound"], "slab": "The slab was cut from the bulk crystal, with 5 atomic layers. The lowest 2 are held at the bulk's places. Here its cell has 40 Ni, 40 Si, C, S and 4 H in all, on 1.13 nm², which makes 0.89 of the added species per nm². This five-layer slab takes a (1×2) distortion of up to 0.5 Å, which is calculated and not a measured one, and an adsorbate can change it. The clean face is metastable, as a rearranged form of a slab of 80 atoms lies about 0.1 eV lower in r²SCAN+rVV10.", "definition": "A binding energy is the energy that takes one electron out of that atom's core shell, with the other electrons relaxed and the nuclei held, as in the main line of an X-ray photoelectron spectrum (XPS). It counts from the Fermi level. For a shift from a gas, the clean face's work function is added. A shift is this line less the other, so that a positive one is a higher binding energy. Its initial-state part is the change in the depth of the shell's Kohn–Sham level without a hole, and its final-state part is the rest, which is negative where the hole is better screened. Satellites, multiplets and vibrations are left out.", "method": "Plane-wave PAW DFT in VASP 6.6.1, in r²SCAN, RPBE and PBEsol, all on that one structure, with a cutoff of 450 eV, real-space projectors, Gaussian smearing of 0.15 eV, a shifted 3×3 mesh, and the Coulomb kernel cut off across the vacuum. The PAW files are Ni, Si_GW, C, S_GW and H. Each energy is the difference of two self-consistent total energies, with and without the hole (ΔSCF). The hole is spherical and has no spin, and the rest of the core is frozen. The runs have no spin. The electron goes to the Fermi level. Our own classical correction, for a charge and its mirror image with the calculated dipole, takes out the repulsion of the hole's periodic images. Charges are Bader's, from critic2, and count the hole's own. They're only a rough guide to a shift, since a hole makes its atom's basin swell, and the border between two atoms of one element moves easily. So a species' gain of Bader electrons overstates what the hole draws from the slab, most of all where its atom is bonded to the surface. A bond here is a distance within about 0.4 Å of the sum of two covalent radii.", "scale": "The calculation gives only differences, so each functional is made to match one measured line of each element, which no shift depends on: S 2p3/2 at 170.2 eV in H2S gas (as given by Jolly, 1980); C 1s at 290.84 eV in CH4 gas (as given by Wang and Chong, 2025); Ni 2p3/2 at 852.8 eV from the Fermi level in NiAl (as given by Hsu et al., 1988); Si 2p3/2 at 107.1 eV in SiH4 gas (our estimate from the 107.3 eV that Ozaki et al., 2016 give for Si 2p, which we take for the doublet's centre).", "known_errors": "Our lab check was on faces of metals, clean and with atoms or small molecules. r²SCAN missed 19 measured shifts of the substrate's own top atoms by 0.07 eV on average, or 20% of their mean size (RPBE by 0.06 eV and PBEsol by 0.06 eV), and by 0.1 at most, and had the right sign in 15 of the 15 of 0.2 eV or more. It missed 34 binding energies by 0.20 eV on average, or 0.05% (RPBE by 0.26 eV and PBEsol by 0.27 eV), and by 0.7 at most. In a change of those from one species or surface to another it missed by 0.29 eV, or 23% of the changes' mean size. That met our own marks. It had no case like this one, with such a species on this sort of substrate, so these values' errors may be larger. The scale of Ni is set in a metallic crystal, and carries over to other materials less well. On such scales r²SCAN's binding energies of gases were off from measurements by -0.1 to +0.1 eV for Sn, -1.2 to -0.3 eV for Ti, -1.1 to -0.3 eV for Cr, +0.3 to +0.4 eV for Fe and +0.2 to +0.9 eV for Co (at most 0.3%), and no other element was tested. A distance between such a line and another element's has that error too, and shifts between like compounds should be surer. On the molecules by which we chose the PAW files, r²SCAN's shifts differed on average from those of all-electron PySCF, whose whole core relaxes, by 0.29 eV for S (6%; 6 molecules; 0.05 eV in the final-state part alone), 0.05 eV for C (1%; 10 molecules; 0.03 eV in the final-state part alone), 0.08 eV for Ni (8%; 3 molecules; 0.23 eV in the final-state part alone) and 0.18 eV for Si (7%; 6 molecules; 0.11 eV in the final-state part alone). In tests on Al, Cu or Ru, a line moved by 0.02 eV on average and 0.07 at most with the holes twice as far apart, at the same coverage (6 holes, in PBEsol); by 0.01 eV on average and 0.02 at most with a finer k-mesh (6 holes, in PBEsol); by 0.04 eV on average and 0.14 at most with a cutoff of 600 eV and exact projectors (6 holes, in r²SCAN). At the top of a tall species the holes' distance moved one by 0.11 eV. No thicker slab of a metal was tested. No shift of a surface species from a free molecule was checked against measurements, and such a one also has the error of the face's vacuum level. The lines are for this coverage, and include the field of the species in the other cells. In three PBEsol tests outside metals, a quarter of the coverage moved a line by 0.14 to 0.37 eV, or 14 to 27% of the species' change to the vacuum level. A line also depends on its structure: bonds 0.02 Å shorter moved one molecule's Hf 4f by 0.22 eV.", "substrate": {"about": "Its own lines are of a hole in a supercell of 96 atoms of the bulk crystal, at the slab's calculated lattice. The scales' crystals have lattices of their own, so even a pure metal's line can differ a little from the one that sets its scale.", "binding_energy_eV": {"Ni 2p3/2": {"r²SCAN": 853.74, "RPBE": 853.68, "PBEsol": 853.66}, "Si 2p3/2": {"r²SCAN": 99.57, "RPBE": 99.68, "PBEsol": 99.77}}, "clean_face's_work_function_eV": {"r²SCAN": 4.72, "RPBE": 4.54, "PBEsol": 4.73}, "work_function_with_the_species_in_r²SCAN_eV": 3.95}, "lines": [{"line": "S 2p3/2", "atom": "S1", "which_is": "S in MeSH, bonded to H and C, and to Ni of the surface", "atoms_like_it_with_itself": 1, "bond_lengths_ang": {"H": [1.35], "C": [1.82], "surface Ni": [2.26]}, "height_over_the_clean_face's_outermost_heavy_atom_ang": 2.3, "binding_energy_eV": {"r²SCAN": 163.89, "RPBE": 163.86, "PBEsol": 163.86}, "shifts": [{"from": "free MeSH's S bonded to H and C", "eV": {"r²SCAN": -0.85, "RPBE": -1.05, "PBEsol": -0.92}, "initial-state_part_in_r²SCAN_eV": 1.97, "final-state_part_in_r²SCAN_eV": -2.82}], "in_r²SCAN": {"bader_charge_without_and_with_the_hole_e": [0.07, -0.09], "species'_gain_of_bader_electrons_with_the_hole": 0.57, "correction_for_the_hole's_images_already_included_eV": -0.03}}, {"line": "C 1s", "atom": "C2", "which_is": "C in MeSH, bonded to 3 H and S", "atoms_like_it_with_itself": 1, "bond_lengths_ang": {"H": [1.09, 1.09, 1.09], "S": [1.82]}, "height_over_the_clean_face's_outermost_heavy_atom_ang": 3.2, "binding_energy_eV": {"r²SCAN": 285.47, "RPBE": 285.42, "PBEsol": 285.39}, "shifts": [{"from": "free MeSH's C bonded to 3 H and S", "eV": {"r²SCAN": -1.42, "RPBE": -1.58, "PBEsol": -1.49}, "initial-state_part_in_r²SCAN_eV": 1.0, "final-state_part_in_r²SCAN_eV": -2.42}], "in_r²SCAN": {"bader_charge_without_and_with_the_hole_e": [-0.19, -1.12], "species'_gain_of_bader_electrons_with_the_hole": 0.51, "correction_for_the_hole's_images_already_included_eV": -0.08}}, {"line": "Ni 2p3/2", "atom": "Ni3", "which_is": "surface Ni bonded to 4 Si, and to S of the species", "atoms_like_it_with_itself": 1, "bond_lengths_ang": {"Si": [2.26, 2.26, 2.34, 2.36], "species S": [2.26]}, "height_over_the_clean_face's_outermost_heavy_atom_ang": 0.2, "binding_energy_eV": {"r²SCAN": 853.07, "RPBE": 853.04, "PBEsol": 853.04}, "shifts": [{"from": "the substrate's own line", "eV": {"r²SCAN": -0.67, "RPBE": -0.64, "PBEsol": -0.63}, "initial-state_part_in_r²SCAN_eV": -0.63, "final-state_part_in_r²SCAN_eV": -0.04}], "in_r²SCAN": {"bader_charge_without_and_with_the_hole_e": [-0.35, 0.01], "correction_for_the_hole's_images_already_included_eV": 0.0}}], "agreement_of_the_functionals": {"shifts_whose_sign_they_agree_on": 3, "shifts_whose_sign_they_disagree_on": 0, "their_mean_span": "0.14 eV, or 14% of the shifts' mean size"}, "clean_face's_top_atoms'_binding_energies_in_r²SCAN_eV": ["Ni bonded to 4 Si, 0.0 Å deep: 852.90", "Ni bonded to 5 Si, 0.1 Å deep: 852.82", "Ni bonded to 6 Si, 1.4 Å deep: 853.49", "Ni bonded to 6 Si, 2.0 Å deep: 853.55"], "structure": {"about": "In Å, with z along the outward normal. The atoms with lines are numbered, and the rest of the species and the slab's nearest atoms follow.", "cell_ang": [[10.179, 0.0, 0.0], [0.0, 11.095, 0.0], [0.0, 0.0, 21.0]], "atoms": ["S1 0.00 0.00 0.00", "C2 -0.81 -1.32 0.95", "Ni3 0.58 -0.73 -2.06", "H -0.94 -1.00 1.98", "H -1.78 -1.47 0.48", "H -0.23 -2.24 0.88", "H 1.15 0.01 0.71", "Si 1.53 -1.61 -3.91", "Si 2.28 0.74 -2.36", "Si -0.82 0.17 -3.70", "Si -0.15 -2.95 -2.34", "Ni -1.92 -1.42 -2.40", "Ni 3.19 -1.39 -2.39", "Ni 0.71 1.87 -3.68", "Ni 0.64 -0.21 -5.54"]}, "run_times": ["the ground state of a slab in VASP, in PBEsol and then RPBE and then r²SCAN (86 atoms): 1,730 s on 16 vCPUs (Intel Xeon).", "a core hole of a slab in VASP, in PBEsol and then RPBE and then r²SCAN, 3 runs (86 atoms): 1,016 to 1,981 s each on 16 vCPUs (AMD EPYC, Intel Xeon)."]}